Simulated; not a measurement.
{"formula": "CoPSe", "space_group": "Pbca", "property": "large polarons", "method": {"name": "r²SCAN, by Fröhlich's model and Feynman's solution of it, from the band masses, the Born charges and the vibrations at Γ", "program": "dft", "known_error": "In our tests on six simple semiconductors and halides, the electrons' coupling lay within 20% of the value that follows from measurements in five (listed by Devreese, arXiv:cond-mat/0004497) and was half of it in CuCl (whose measured phonon we took from memory), and holes, edges of d or f bands and compounds of Pb, Bi or Po weren't tested."}, "notes": ["Spin–orbit coupling is left out. Where an edge is made of the levels of Se, other than s levels, it can change that carrier's mass severalfold, and the other values change with the mass.", "Masses are in electron masses, at the polar phonons' energy from each band edge, and α is the Fröhlich coupling. The model leaves out short-range forces, which can trap a carrier whatever its α.", "Here k is in the reciprocal vectors of the cell that is given."], "caution": "Some of these results are doubtful; see the notes after them.", "values": {"electron_frohlich_coupling": 0.184, "electron_polaron_binding_meV": 9.0, "electron_polaron_mass_m_e": 1.5, "hole_frohlich_coupling": 0.113, "hole_polaron_binding_meV": 5.5, "hole_polaron_mass_m_e": 0.56, "mean_longitudinal_polar_phonon_meV": 49}, "structure": {"cell": {"a": 5.577, "b": 5.659, "c": 11.191}, "sites": [["Co", "8c", 0.0135, 0.1787, 0.1198], ["P", "8c", 0.1264, 0.6807, 0.5648], ["Se", "8c", 0.1184, 0.0703, 0.3237]], "relaxed_in": "r²SCAN", "starting_structure": "a calculated one from the Materials Project"}, "ground_state": {"method": "r²SCAN", "program": "dft", "energy_above_hull_meV_per_atom": 0, "magnetic_order": "none"}, "notes_on_the_results": {"notes": ["ε∞ is 18.70 and ε₀ is 22.4, and 1/ε∞ − 1/ε₀, as a mean over directions, is 0.00878. The longitudinal polar modes that screen most lie between 34 and 57 meV.", "Electrons, at Γ: the conductivity mass is 1.4, and α uses ⟨√m⟩² = 1.5. Summed over the polar modes, α is 0.18, and with a mean phonon of 49 meV the length √(ħ/2mω) is 7.1 Å. The polaron is bound by 9.0 meV, and its mass is 1.5. Another valley at a point near k = (0.43, 0.39, 0), 0.12 eV further from the gap, is left out.", "Holes, at a point near k = (0, 0.34, 0.23): the conductivity mass is 0.55, and α uses ⟨√m⟩² = 0.58. Summed over the polar modes, α is 0.11, and with a mean phonon of 49 meV the length √(ħ/2mω) is 11.6 Å. The polaron is bound by 5.5 meV, and its mass is 0.56.", "With so narrow a calculated gap, ε∞ and a light band's mass can be far off, and the polarons' values with them.", "The remaining notes are on the crystal's structure and ground state.", "At its size, the gap in r²SCAN is typically 20 to 40% too narrow, by our tests, and can be under half the real one."]}, "run_times": {"this_property": ["r²SCAN DFPT Γ-point phonons, permittivity and Born charges with their ground state (24 atoms, 64 k-points, further k-points of its own for the field's response): 4.0 min on 16 vCPUs (Intel Xeon).", "r²SCAN single point with band energies, 2 runs (24 atoms, 64 k-points): 13 s (bands at 56 k-points) and 60 s (bands at 203 k-points) on 16 vCPUs (AMD EPYC).", "r²SCAN single point with band energies, 3 runs (24 atoms, 64 k-points, bands at 10 k-points): 54 to 73 s each on 4 vCPUs (Intel Xeon), summing to 3.3 min.", "Together these used 97 vCPU-minutes."]}}